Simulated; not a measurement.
{"material": "amorphous Si₈₁Al₁₂Zr₇ oxynitride with 66% N", "nominal_atomic_percent": {"Al": 4.88, "N": 39.16, "O": 20.17, "Si": 32.94, "Zr": 2.85}, "how_its_cells_were_made": "The learned potential PET-MAD-S 1.6 cooled 6 melts of about 101 atoms (starting temperature 3700 to 4100 K) at 82 to 90 K/ps, with its pressure corrected to DFT's, to 45% of their starting temperature, and then to 300 K in a few ps. VASP, in r²SCAN+rVV10 without spin, then relaxed each glass's atoms and volume at 0 K. Springs kept the hot anions from pairing. So fast a quench leaves more disorder than a real glass has, and the composition may really crystallise or unmix.", "cells": 6, "density": {"method": "The volume that VASP's r²SCAN+rVV10 gave after the learned potential's quench.", "known_error": "It was 4% from the measured density (root mean square) in 45 oxide glasses and dense films.", "g_per_cm3": 3.15}, "thermal_conductivity": {"method": "Calculated by the harmonic theory of Allen and Feldman, in r²SCAN+rVV10 without spin, by our plane-wave PAW DFT code. That relaxed each cell's atoms again at its volume, to 0.003 eV/Å, and found its force constants by perturbation theory, at 500 eV and Γ. They were interpolated to 4×4×4 wavevectors, with the long-ranged forces of the Born charges. Those forces are left out in cell 6, where the filled and empty levels at that k-point, which may be a defect's, lie within 0.5 eV, and the levels there are smeared by 0.05 eV. A mode's diffusivity sums its couplings to the others by the heat flux, and we gave that sum's delta function a Gaussian's standard deviation of 1.6 to 1.7 meV, which is four spacings of the lower half of the modes. The modes have Bose–Einstein statistics, and the structure is frozen at every temperature. Anharmonicity, the long free paths of sound waves, any electrons' heat and a film's interfaces are left out.", "known_error": "It usually reads low, and it failed its check on films. For about 55 bulk oxide glasses at room temperature, it gave a median 0.8 of the measured value, and 0.65 to 1.1 for eight in ten. About a quarter of those were measured as diffusivities, which we multiplied by our own heat capacities. For 19 oxide and nitride films the median was 0.8 too, but that range was 0.5 to 1.6, and it predicted the changes between one laboratory's films no better than assuming none. In–Zn and In–Ga–Zn oxides read 0.45 to 0.75, and no oxide of Hf or Zr could be checked. Other temperatures are nearly unchecked, and the cold values can be much lower still, as Si₃N₄'s was at 100 K.", "numerical_tests": "In tests on three to fourteen oxide cells each, other k-points, a higher cutoff or HSE06 moved the value at 300 K by under 2%. Twice the atoms moved Al₂O₃'s by 2%, and SiO₂'s by −1 ± 8%. VASP's force constants, with our own sum, agreed within 3% in two cells.", "cautions": ["Some of these results are doubtful; see the notes after them."], "at_300_k_w_per_m_k": 1.15, "its_standard_error_over_the_cells": 0.02, "by_cell_at_300_k_w_per_m_k": {"1": 1.12, "2": 1.2, "3": 1.11, "4": 1.2, "5": 1.18, "6": 1.12}, "thermal_diffusivity_at_300_k_mm2_per_s": 0.555, "by_temperature_w_per_m_k": {"100 K": 0.437, "150 K": 0.694, "200 K": 0.893, "250 K": 1.04, "300 K": 1.15, "400 K": 1.31, "500 K": 1.4, "600 K": 1.46}, "notes_on_the_results": {"cautions": ["In cells 2 and 6, halving or doubling the Gaussian changes the value at 100 K by 11 to 12%."]}}, "minimum_thermal_conductivity": {"method": "Cahill and Pohl's formula, for comparison, with the speeds of sound from Voigt's averages of VASP's r²SCAN+rVV10 elastic constants. For those a learned potential proposed how the ions follow a strain.", "known_error": "For about 75 oxides and nitrides, the value at 300 K was a median 1.0 times the measured one, and 0.7 to 1.6 for eight in ten. Such cells' Young's moduli average about a fifth under the measured ones, so the speeds are probably a tenth low.", "longitudinal_and_transverse_speeds_km_per_s": [8.51, 4.86], "at_300_k_w_per_m_k": 1.4, "at_high_temperature_w_per_m_k": 2.0}, "thermodynamics": {"method": "Our harmonic sums over the same r²SCAN+rVV10 modes of our DFT code, at constant volume.", "known_error": "They weren't checked against measurements. They leave out anharmonicity, expansion, the glass transition and the configurational entropy.", "heat_capacity_j_per_g_k": {"100 K": 0.179, "150 K": 0.323, "200 K": 0.453, "250 K": 0.566, "300 K": 0.661, "400 K": 0.803, "500 K": 0.896, "600 K": 0.957}, "vibrational_entropy_at_300_k_j_per_k_and_mole_of_atoms": 11.5, "zero_point_energy_mev_per_atom": 105.0}, "vibrations": {"method": "Our sums over the same harmonic r²SCAN+rVV10 modes and Allen–Feldman diffusivities of our DFT code, with the cells pooled. A participation ratio is 1 where all atoms share a mode's energy equally.", "known_error": "They weren't checked against measurements. In four cells of various glasses, VASP's wavenumbers agreed within about 5 cm⁻¹ (root mean square). So small a cell describes the lowest band poorly, and overstates a localised mode's participation ratio.", "columns": ["per cent of the modes", "their mean diffusivity in mm²/s", "per cent of the conductivity at 300 K", "their mean participation ratio at Γ", "per cent of the infrared intensity at Γ, by the Born charges of cells 1, 2, 3, 4 and 5"], "by_wavenumber_per_cm": {"0 to 100": [1.9, 1.437, 8.5, 0.12, 0.3], "100 to 200": [8.8, 0.779, 20.5, 0.36, 0.9], "200 to 300": [12.3, 0.653, 22.2, 0.45, 2.0], "300 to 400": [13.4, 0.597, 19.8, 0.48, 3.7], "400 to 500": [11.8, 0.498, 12.7, 0.46, 7.2], "500 to 600": [8.9, 0.41, 6.6, 0.41, 7.1], "600 to 700": [8.5, 0.32, 4.0, 0.35, 9.2], "700 to 800": [8.1, 0.23, 2.2, 0.29, 14.7], "800 to 900": [8.1, 0.208, 1.5, 0.24, 20.7], "900 to 1000": [7.8, 0.205, 1.1, 0.19, 18.4], "1000 to 1100": [6.5, 0.222, 0.8, 0.16, 10.0], "1100 to 1200": [3.1, 0.193, 0.2, 0.08, 4.7], "1200 to 1300": [0.8, 0.06, 0.0, 0.03, 1.1]}}, "dielectric_response": {"method": "Perturbation theory in r²SCAN+rVV10 by our DFT code, on a shifted 2×2×2 mesh, with the ions' part from the harmonic modes at Γ. One soft mode can dominate that part in a cell, so these are medians over cells 1, 2, 3, 4 and 5.", "known_error": "These weren't themselves checked against measurements. In 356 oxide cells both constants were a median 2% above those of a method in VASP, whose static constant erred by about 25% against measured oxides. That one was 1.6 to 1.8 times too high for five of nine films with much La or Zr, and only 0.4 to 0.6 of the four highest measured constants, those of Nb₂O₅, SrTa₂O₆, LaLuO₃ and a bismuth borate.", "electronic_dielectric_constant": 3.75, "static_dielectric_constant": 9.05, "mean_born_charges_e": {"Al": 2.88, "N": -2.4, "O": -2.01, "Si": 3.27, "Zr": 4.4}}, "run_times": ["r²SCAN+rVV10 relaxation, perturbation theory with a field and Allen–Feldman sums in our DFT code, 5 runs (101 to 103 atoms): 366 to 412 s each on 16 vCPUs (AMD EPYC).", "r²SCAN+rVV10 relaxation, perturbation theory and Allen–Feldman sums in our DFT code (98 atoms): 304 s on 16 vCPUs (AMD EPYC)."]}